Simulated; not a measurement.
{"formula": "Li4Ba3Sn8", "space_group": "C2/m", "property": "Seebeck coefficient against doping and temperature", "of": {"carriers": "electrons"}, "method": {"name": "Boltzmann equation at a constant relaxation time, on r²SCAN's bands with spin–orbit coupling", "program": "The DFT code and BoltzTraP2 26.3.1", "known_error": "In our tests on six undoped semimetals at 300 K, it had the wrong sign in four, and missed the measured coefficients by 9 to 177 μV/K. In later tests with the DFT code on ScAs and WSi₂, whose bands overlap by over 1 eV, it had the right signs, and missed their small coefficients by up to 7 μV/K. Our only test on a doped crystal whose bands overlap by over 0.1 eV in r²SCAN was Cu₃SbSe₄, which is really a semiconductor, and there it missed measured coefficients by up to 340 μV/K. Our checks add no k-points between the lines that a note describes, so a value can occasionally be off by several times what they show, above all where many bands cross near an edge, as in a supercell."}, "notes": ["Each mass is that of one parabolic band with as many electrons and the same conductivity or Seebeck coefficient. Those are of the electrons alone, and count the undoped crystal's own among them.", "The values without an axis are for grains of all orientations side by side. In so low a symmetry the axes are the conductivity's principal ones, which are found anew at each doping and temperature.", "While one sign of carrier conducts, the coefficient depends on how the relaxation time changes with energy, and not on its length. The second set of values has scattering in proportion to the density of states, which in doped crystals missed measurements by more, nearly always falling short, and sometimes had the wrong sign. Among undoped semimetals it had the measured sign in CoSi, NbP, NbAs, TaAs and ScAs, but on r²SCAN's bands not in Fe₂VAl.", "Doping only moves the Fermi level in the static crystal's bands, which is crude at 10²¹ per cm³. Phonon drag and polarons are left out, and whether the crystal can be so doped or so heated isn't calculated."], "caution": "Some of these results are doubtful; see the notes after them.", "structure": {"cell": {"a": 18.7, "b": 6.743, "c": 6.863, "beta": 98.29}, "sites": [["Li", "4g", 0, 0.2178, 0], ["Li", "4i", 0.2123, 0, 0.6266], ["Ba", "2c", 0, 0, 0.5], ["Ba", "4i", 0.3227, 0, 0.1906], ["Sn", "4i", 0.1288, 0, 0.9561], ["Sn", "4i", 0.4842, 0, 0.701], ["Sn", "8j", 0.1495, 0.2687, 0.3017]], "relaxed_in": "r²SCAN", "starting_structure": "a calculated one from the Materials Project"}, "values": {"net_doping_per_cm3": [1e+18, 1e+19, 1e+20, 1e+21], "seebeck_coefficient_microvolt_per_K": {"300 K": [-34, -34, -33, -8], "600 K": [-42, -42, -43, -26], "900 K": [-39, -39, -42, -39]}, "seebeck_coefficient_with_scattering_by_density_of_states_microvolt_per_K": {"300 K": [-6, -6, -9, -4], "600 K": [-14, -14, -15, -10], "900 K": [-20, -20, -20, -15]}, "seebeck_coefficient_by_axis_microvolt_per_K": {"best conducting": {"300 K": [-50, -49, -48, -11], "600 K": [-65, -65, -64, -32], "900 K": [-67, -67, -67, -48]}, "second": {"300 K": [-11, -11, -10, -10], "600 K": [-12, -13, -14, -22], "900 K": [-4, -5, -9, -28]}, "third": {"300 K": [-9, -9, -10, 14], "600 K": [1, 1, -1, 8], "900 K": [17, 17, 14, 0]}}, "conductivity_over_relaxation_time_1e18_per_ohm_m_s": {"300 K": [52, 53, 57, 86], "600 K": [54, 54, 57, 84], "900 K": [58, 58, 60, 82]}, "conductivity_over_relaxation_time_by_axis_1e18_per_ohm_m_s": {"best conducting": {"300 K": [94, 95, 110, 190], "600 K": [98, 99, 110, 180], "900 K": [110, 110, 110, 170]}, "second": {"300 K": [38, 38, 39, 45], "600 K": [37, 37, 38, 46], "900 K": [39, 39, 40, 46]}, "third": {"300 K": [25, 25, 26, 25], "600 K": [26, 26, 26, 26], "900 K": [28, 28, 28, 27]}}, "undoped_seebeck_coefficient_microvolt_per_K": {"300 K": -34, "600 K": -42, "900 K": -39}, "undoped_seebeck_coefficient_with_scattering_by_density_of_states_microvolt_per_K": {"300 K": -6, "600 K": -14, "900 K": -20}, "undoped_seebeck_coefficient_by_axis_microvolt_per_K": {"best conducting": {"300 K": -50, "600 K": -65, "900 K": -67}, "second": {"300 K": -11, "600 K": -12, "900 K": -4}, "third": {"300 K": -9, "600 K": 1, "900 K": 17}}, "undoped_conductivity_over_relaxation_time_1e18_per_ohm_m_s": {"300 K": 52, "600 K": 54, "900 K": 58}, "undoped_conductivity_over_relaxation_time_by_axis_1e18_per_ohm_m_s": {"best conducting": {"300 K": 94, "600 K": 98, "900 K": 110}, "second": {"300 K": 38, "600 K": 37, "900 K": 39}, "third": {"300 K": 25, "600 K": 26, "900 K": 28}}, "undoped_carriers_of_each_sign_per_cm3": {"300 K": 3e+20, "600 K": 3.4e+20, "900 K": 4.2e+20}, "fermi_level_above_the_conduction_band_bottom_eV": {"300 K": [0.17, 0.17, 0.19, 0.33], "600 K": [0.16, 0.16, 0.18, 0.33], "900 K": [0.16, 0.16, 0.17, 0.32]}, "conductivity_mass_in_electron_masses": {"300 K": [0.24, 0.24, 0.25, 0.4], "600 K": [0.28, 0.28, 0.29, 0.42], "900 K": [0.33, 0.33, 0.34, 0.45]}, "seebeck_mass_in_electron_masses": {"300 K": [1.0, 1.0, 1.0, 0.49], "600 K": [0.91, 0.91, 0.9, 0.7], "900 K": [0.87, 0.87, 0.86, 0.77]}, "highest_power_factor_over_relaxation_time_1e10_W_per_m_K2_s": {"300 K": 6.4, "600 K": 11, "900 K": 14}, "doping_at_that_power_factor_per_cm3": {"300 K": 1e+20, "600 K": 2e+20, "900 K": 6e+20}, "seebeck_coefficient_at_that_power_factor_microvolt_per_K": {"300 K": -33, "600 K": -43, "900 K": -44}, "overlap_of_these_bands_eV": 0.54}, "ground_state": {"method": "r²SCAN", "program": "dft", "energy_above_hull_meV_per_atom": 0, "magnetic_order": "none"}, "notes_on_the_results": {"notes": ["The undoped crystal's own electrons and holes change the coefficient by 10 μV/K or more up to 10²⁰ per cm³ at 300 K, up to 10²¹ at 600 K and up to 10²¹ at 900 K, and the second set's often at heavier doping and lower temperature too. Those values hang on the overlap, and on giving electrons and holes the same relaxation time. r²SCAN can close a real gap. HSE06 gives these bands no gap.", "The bands have an overlap of 0.54 eV, against an overlap of 0.54 eV without spin–orbit coupling. A narrow gap or an overlap can change much with the method, and these results with it.", "Within 0.3 eV of their bottom, the conduction bands have minima at a point near k = (0.03, 0, 0.05) (2 valleys), at a point near k = (0.45, 0.42, 0.02) (4 valleys) and at the zone-boundary point k = (0.5, 0.5, −0.5) (2 valleys, 0.12 eV higher). Here k is in the reciprocal axes of the conventional cell. Valleys with a barrier of under 15 meV between them count as one. Where two bands cross, the interpolation can make the crossing look like a valley.", "The sums count the calculated bands' states within 1.2 eV of the band edges, with BoltzTraP2's limit on the Fermi function's argument (fd._FD_XMAX) set to 60. For the second set, our script finds the mean squared velocity at each energy in bins of 0.005 meV, on up to eight randomly shifted k-meshes.", "BoltzTraP2 interpolated the bands from 2,789 k-points that symmetry leaves distinct, and misses further points near the edges by about 2 meV. The crystal's lattice planes lie up to 9.3 Å apart, so each k-point near a band edge was put on a line of 16 across the zone, at right angles to those planes. As a check, the sums were repeated with lines of half as many, and with a Fourier series that is smoother from one line to the next, and on a coarser mesh of the interpolated bands, each time with other random shifts. That changes the given tables of Seebeck coefficients and conductivities by 2% or less, with a coefficient's size taken as at least 86 μV/K and at most 500.", "If the real crystal has a gap, even HSE06 may leave it too narrow or closed, since the structure was relaxed without one, which can move the bonds that set it.", "The undoped values hang on the overlap, and the coefficient above all on the assumption that electrons and holes have the same relaxation time.", "The highest power factor is sought among the dopings of 10¹⁷ to 10²¹ per cm³ that give the coefficient the carriers' own sign, and leave the Fermi level within 0.5 eV of the overlap. At 300, 600 and 900 K its coefficient is under 100 μV/K in size, so the carriers' own conduction of heat would leave a poor thermoelectric."]}, "run_times": {"this_property": ["r²SCAN+SOC single point with band energies, 6 runs (15 atoms, 120 k-points): from 63 s (bands at 31 k-points) to 2.7 min (bands at 231 k-points) on 16 vCPUs, summing to 10 min.", "r²SCAN+SOC single point with band energies, 9 runs (15 atoms, 120 k-points): from 2.9 min (bands at 226 k-points) to 9.6 min (bands at 227 k-points) on 16 vCPUs (Intel Xeon), summing to 53 min.", "BoltzTraP2, band interpolation and Boltzmann transport, 4 runs (15 atoms, 14 bands): from 69 s (1,879 irreducible k-points) to 2.3 min (2,789 irreducible k-points) on 4 vCPUs (AMD EPYC), summing to 7.0 min.", "BoltzTraP2, band interpolation and search for valleys (15 atoms, 14 bands, 755 irreducible k-points): 19 s on 4 vCPUs (AMD EPYC).", "Together these used 17 vCPU-hours."]}}